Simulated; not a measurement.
{"formula": "Ca2ZnSi2O7", "space_group": "P-42_1m", "property": "surface energy and band edges", "of": {"face": "(1 1 0)", "termination": "half a plane of Zn, with 2 O at 0.57 Å beneath it as cut"}, "method": {"name": "r²SCAN on a slab, with HSE06 for the band edges that are marked so", "program": "dft", "known_error": "In our tests on ten faces, ionisation energies were on average 0.4 eV off in HSE06 and 0.8 in r²SCAN, and up to 1.1 and 1.7 too low (MgO), and seven faces' affinities 0.3 and 0.4 eV off on average, and up to 0.9 and 1.2; the surface energy is untested."}, "notes": ["The band edges are the crystal's own, and leave out the face's states in the gap.", "The cut leaves half of one plane on each side, and a face that ends in a whole plane can have very different values.", "The cut breaks 10.9 Ca–O (2.39 to 2.44 Å) and 7.3 Zn–O (1.93 Å) bonds per nm², for the two new faces together.", "The slab is bare and stoichiometric. A learned potential (PET-OMat) chose its cut and starting positions, from which r²SCAN relaxed it, with its middle held. A reconstruction may have been missed.", "The remaining notes are on the crystal's structure and ground state.", "The gap in r²SCAN is typically 20 to 30% too narrow, by our tests."], "caution": "Some of these results are doubtful; see the notes after them.", "structure": {"cell": {"a": 7.81, "c": 4.992}, "sites": [["Ca", "4e", 0.1681, 0.6681, 0.4967], ["Zn", "2a", 0, 0, 0], ["Si", "4e", 0.359, 0.859, 0.066], ["O", "2c", 0, 0.5, 0.8167], ["O", "4e", 0.3584, 0.8584, 0.746], ["O", "8f", 0.0823, 0.1852, 0.7796]], "relaxed_in": "r²SCAN", "starting_structure": "a measured one from the Crystallography Open Database", "slab": {"atoms": 144, "thickness_A": 16.6, "surface_cell": {"a": 9.98, "b": 11.04, "gamma": 90.0}}}, "values": {"surface_energy_J_per_m2": 1.25, "ionisation_energy_eV": 6.45, "electron_affinity_eV": 1.73, "ionisation_energy_hse06_eV": 7.3, "electron_affinity_hse06_eV": 1.38, "gap_at_face_eV": 3.84, "filled_surface_states_above_valence_top_eV": 0.73, "empty_surface_states_below_conduction_bottom_eV": 0.15, "tensile_surface_stress_averaged_over_directions_N_per_m": 0.8, "outer_atoms_move_out_from_slab_middle_A": {"Zn": -0.56}}, "ground_state": {"method": "r²SCAN", "program": "dft", "energy_above_hull_meV_per_atom": 8, "magnetic_order": "none"}, "notes_on_the_results": {"notes": ["Relaxing moves Zn atoms by up to 1.8 Å, so the values are of a face that has rearranged, and may no longer end as it was cut.", "The surface stress isn't converged with thickness: a thinner slab gives 0.4 N/m.", "Another cut of this face gives 1.23 J/m², as the mean of its two sides."]}, "run_times": {"this_property": ["The learned potential PET-OMat, first guess at the structure, which DFT may not use (24 atoms): 8 s on 4 vCPUs (AMD EPYC).", "The learned potential PET-OMat, screening and relaxations of candidate slabs, 3 runs (at most 128 atoms): from 5.4 min (1 face) to 16 min (12 faces) on 16 vCPUs (AMD EPYC), summing to 27 min.", "r²SCAN relaxation in a fixed cell (72 atoms, 6 k-points, cell with vacuum, 6 steps): 1.9 min on 4 vCPUs (Intel Xeon 6975P-C).", "r²SCAN relaxation in a fixed cell, 7 runs (cell with vacuum): from 51 s (48 atoms, 8 k-points, 7 steps) to 2.3 min (120 atoms, 6 k-points, 8 steps) on 16 vCPUs (AMD EPYC), summing to 9.6 min.", "r²SCAN single point, 7 runs: from 14 s (24 atoms, 54 k-points) to 60 s (48 atoms, 30 k-points) on 4 vCPUs, summing to 4.8 min.", "r²SCAN single point, 10 runs (cell with vacuum): from 25 s (48 atoms, 15 k-points) to 89 s (144 atoms, 6 k-points) on 16 vCPUs (AMD EPYC), summing to 7.9 min.", "r²SCAN single point with band energies, 4 runs (cell with vacuum): from 80 s (72 atoms, 10 k-points, bands at 18 k-points) to 4.3 min (144 atoms, 6 k-points, bands at 12 k-points) on 16 vCPUs (AMD EPYC), summing to 11 min.", "r²SCAN single point with band energies, 2 runs (24 atoms, bands at 1 k-point): 10 s (16 k-points) and 17 s (45 k-points) on 4 vCPUs (AMD EPYC).", "HSE06 single point (24 atoms, 16 k-points): 24 s on 16 vCPUs (Intel Xeon).", "HSE06 single point, 3 runs (cell with vacuum): from 12 min (48 atoms, 6 k-points) to 2.0 h (72 atoms, 4 k-points) on 16 vCPUs (AMD EPYC), summing to 2.4 h.", "HSE06 single point (96 atoms, 4 k-points, cell with vacuum): 29 min on 32 vCPUs (AMD EPYC).", "Together these used 69 vCPU-hours.", "These runs were for 4 cuts of its faces together."]}}